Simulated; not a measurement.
{"formula": "K3ZnBr5", "space_group": "I4/mcm", "property": "refractive index and optical absorption", "method": {"name": "r²SCAN+rVV10 by independent particles, moved to HSE06's gap, without excitons, local fields, phonons or spin–orbit coupling", "program": "dft", "known_error": "In our tests on 54 crystals with direct gaps over 1.2 eV, it missed the refractive index measured below the gap by 3% on average, while Abbe numbers were about a quarter too high, and absorption near the edge was often only half the measured."}, "notes": ["The onsets rest on HSE06's gap, which is too narrow in such halides, and leave out excitons, which lower a real edge and so take back part of that error. In our tests on five, that gap lay from 1.5 eV under the measured edge of absorption to 0.3 above it.", "The remaining notes are on the crystal's structure and ground state.", "The gap of a halide in r²SCAN+rVV10 is typically 25 to 35% too narrow, by our tests."], "values": {"refractive_index_at_long_wavelengths": 1.73, "electronic_permittivity": 3.0, "refractive_index_at_589_nm": 1.76, "refractive_index_at_589_nm_by_polarisation": {"across c": 1.76, "along c": 1.77}, "birefringence_at_long_wavelengths": 0.013, "birefringence_at_589_nm": 0.014, "abbe_number": 35, "onset_of_direct_absorption_at_1_per_μm_eV": 4.96, "onset_above_band_gap_eV": 0.25, "onset_of_direct_absorption_at_10_per_μm_eV": 5.69, "direct_absorption_at_589_nm_per_μm": 0, "efficiency_of_an_ideal_solar_cell_0.5_μm_thick_by_direct_absorption_percent": 0.0}, "structure": {"cell": {"a": 8.735, "c": 14.628}, "sites": [["K", "4a", 0, 0, 0.25], ["K", "8h", 0.1555, 0.6555, 0], ["Zn", "4b", 0, 0.5, 0.25], ["Br", "4c", 0, 0, 0], ["Br", "16l", 0.1523, 0.6523, 0.351]], "relaxed_in": "r²SCAN+rVV10", "starting_structure": "a calculated one from the Alexandria database"}, "ground_state": {"method": "r²SCAN+rVV10", "program": "dft", "energy_above_hull_meV_per_atom": 7, "magnetic_order": "none"}, "notes_on_the_results": {"notes": ["Every transition is moved up by 0.66 eV, which makes the least direct gap 4.89 eV, as in HSE06. The band gap in HSE06 is 4.71 eV, and without phonons nothing is absorbed between the two.", "The transition across r²SCAN+rVV10's least direct gap, at Γ, is allowed: its Kane energy 2|p|²/m is 2.69 eV, as a mean over polarisations (4.0 across c and 0.00 along c). That is summed over the 3 transitions within about 0.03 eV of the lowest. Another strong transition lies only 0.11 eV higher, and isn't counted.", "Some polarisation reaches 1 per μm at 4.93 eV, and at 5.02 eV all of them do, a spread of 0.08 eV. By axis, it is first reached at 4.93 eV across c and 5.02 eV along c.", "Up to 12 eV, the mean ε₂, smoothed by 0.1 eV, has peaks of 1.2 at 5.9 eV, 2.6 at 7.2 eV, 5.8 at 8.4 eV and 5.3 at 9.3 eV."]}, "run_times": {"this_property": ["HSE06 single point with band energies (18 atoms, 16 k-points, bands at 2 k-points): 52 s on 16 vCPUs (Intel Xeon).", "r²SCAN+rVV10 single point with independent-particle optics (18 atoms, 32 k-points, 171 bands, k·p interpolation between the k-points): 99 s on 4 vCPUs (Intel Xeon).", "r²SCAN+rVV10 single point with independent-particle optics (18 atoms, 32 k-points, 1 k-point for the optics, 47 empty bands): 60 s on 4 vCPUs (Intel Xeon).", "Together these used 24 vCPU-minutes."]}}